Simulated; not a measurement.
{"formula": "KHgAsO4", "space_group": "I-4", "property": "spin–orbit splittings at the band edges", "method": {"name": "r²SCAN with spin–orbit coupling", "program": "dft", "known_error": "In our tests on 11 semiconductors with no atom heavier than tellurium, r²SCAN's split-off energies were typically 5% under the measured ones (in Carrier and Wei, arXiv:cond-mat/0403409), while its gaps are usually too narrow, and its spin splittings have had only one test against measurement (Sakano et al., arXiv:1205.3005)."}, "notes": ["The bands, and so the gap, were made self-consistent with spin–orbit coupling, with no atom moved.", "Coordinates of k are in the reciprocal axes of the conventional cell.", "The remaining notes are on the crystal's structure and ground state.", "The gap in r²SCAN is typically 20 to 30% too narrow, by our tests."], "caution": "The crystal's structure or ground state is in some doubt; see the notes after the results.", "values": {"r²SCAN_gap_without_the_coupling_eV": 2.32, "r²SCAN_gap_with_the_coupling_eV": 2.26, "valence_top_at": "near k = (0.79, 0.21, 0)", "conduction_bottom_at": "Γ", "valence_spin_splitting_meV": 62, "conduction_spin_splitting_meV": 0, "conduction_spin_splitting_coefficient_α_eV_Å": "under 0.05"}, "structure": {"cell": {"a": 5.939, "c": 7.732}, "sites": [["K", "2a", 0, 0, 0], ["Hg", "2b", 0, 0, 0.5], ["As", "2c", 0, 0.5, 0.25], ["O", "8g", 0.1408, 0.305, 0.3681]], "relaxed_in": "r²SCAN", "starting_structure": "a calculated one from the Alexandria database"}, "ground_state": {"method": "r²SCAN", "program": "dft", "energy_above_hull_meV_per_atom": 40, "magnetic_order": "none"}, "notes_on_the_results": {"notes": ["Without the coupling, neither edge is a threefold level that lies clear of the other bands, so no split-off energy is given.", "Spins at the valence edge: the band's two branches lie 62 meV apart. The edge is a valley away from the k-points at which time reversal makes them meet, so it has no linear coefficient. Of such points the band comes nearest to the edge at the zone-boundary point k = (0.5, 0, 0.5), 62 meV lower, near which its branches part by 2αk, with α of 0.07 eV Å roughly along [1 −3 2], under 0.05 along [3 −1 −2], and next to nothing at right angles to both.", "Spins at the conduction edge: the band's two branches lie within 1 meV of each other. Near Γ they have no splitting that is linear in k, or one with a coefficient under 0.05 eV Å. The fit gives about 0.015, which is too small to be resolved here.", "The remaining notes are on the crystal's structure and ground state.", "The crystal lies 40 meV per atom above another structure of this formula, one built by analogy with a form of AgHgAsO₄, in space group Fdd2."]}, "run_times": {"this_property": ["r²SCAN+SOC single point with band energies (7 atoms, 4×4×4 k-mesh, with a search for the band edges over many further k-points): 7 s on 16 vCPUs (AMD EPYC)."]}}